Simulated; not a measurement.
{"subject": "GaAs with Sc on 6.25% of the Ga sites (1.4×10²¹ cm⁻³)", "series": ["Dopants on 6.25% of the Ga sites of GaAs (1.4×10²¹ cm⁻³)", "Sc on Ga in GaAs"], "host": {"name": "GaAs", "space_group": "F-43m", "conventional_vectors_ang": {"a": [5.668, 0.0, 0.0], "b": [0.0, 5.668, 0.0], "c": [0.0, 0.0, 5.668]}, "about": "Its lattice was relaxed beforehand in our DFT code, with r²SCAN.", "conduction_edge_at": "Γ", "valence_edge_at": "Γ"}, "cell": {"about": "One neutral dopant in a periodic cell with the undoped lattice, so the dopants form an ordered array, all of them substitutional, with no pairs, clusters or compensating defects. It doesn't show whether so much can be dissolved, or how much of it would be active in a real sample. In particular, one neutral dopant can't form a negative DX centre by taking another's electron.", "formula": "Ga15As16Sc", "nearest_dopants_apart_ang": 9.8, "vectors_ang": [[-5.668, 5.668, 5.668], [5.668, -5.668, 5.668], [5.668, 5.668, -5.668]]}, "structure": {"method": "r²SCAN in VASP 6.6.1 (our patched build), on a k-mesh of 3×3×3, through Γ, with our own optimiser. PBEsol first relaxed 6 starts with no symmetry in a cell of 64 atoms: the dopant on its site, with its neighbours moved out or in, with a bond broken in either of two ways, and shaken. r²SCAN then relaxed the lowest few there, each with the symmetry that it nearly had, and the best once more with no symmetry and a bond stretched. The lowest, and up to three others that might be lower at this concentration, were then relaxed in this cell. A form with less symmetry is taken only if it's lower by about 0.03 eV. In r²SCAN, a dopant whose valence differs from the replaced atom's began with a moment, and unless one is given lost it, or was lower without it. A hybrid's own relaxation, which wasn't run, might trap a carrier that this leaves free.", "site": "Ga site, beside 4 As", "point_group": "-43m", "keeps_the_site's_symmetry": true, "dopant's_move_ang": 0.0, "bonds_ang": ["As 2.588", "As 2.588", "As 2.588", "As 2.588"], "the_replaced_atom's_bonds_ang": ["As 2.454", "As 2.454", "As 2.454", "As 2.454"], "atoms_near_the_dopant_ang": ["Sc 0.000 0.000 0.000", "As 1.494 -1.494 -1.494", "As -1.494 1.494 -1.494", "As -1.494 -1.494 1.494", "As 1.494 1.494 1.494", "Ga -0.008 -2.861 2.861", "Ga -0.008 2.861 -2.861", "Ga -2.861 -0.008 2.861", "Ga 2.861 2.861 0.008", "Ga 2.861 0.008 2.861", "Ga -2.861 2.861 -0.008", "Ga 0.008 2.861 2.861", "Ga 0.008 -2.861 -2.861", "Ga 2.861 -0.008 -2.861", "Ga 2.861 -2.861 -0.008", "Ga -2.861 0.008 -2.861", "Ga -2.861 -2.861 0.008"]}, "lattice_strain": {"method": "r²SCAN in VASP 6.6.1 (our patched build): the doped cell's stress, less the undoped cell's and corrected for the plane waves' cutoff and the forces left on its atoms, over the host's stiffness. This is the strain that would free the cell, to first order, averaged over the dopant's orientations. It includes the free carriers' own effect. The bands below are at the undoped lattice, and the gap's further change is the undoped host's under this strain, in r²SCAN.", "known_error": "Against measured lattices, for 17 dopants in Si, Ge, diamond, GaAs, GaSb and two oxides, the median error in the strain over the dopants' density was 0.25 Å³, or 9%, with every sign right, which passed our check. In those oxides, Nb's in SrTiO₃ was 1% too large, and Sn's in In₂O₃ 37% too small. It has no layered host.", "mean_linear_strain_percent": 0.569, "linear_strain_over_the_dopants'_density_ang3": 4.14, "gap's_further_change_eV": -0.136}, "bands": {"method": "Each method is a self-consistent run in VASP 6.6.1 (our patched build) on the structure above, with a Gaussian smearing of 0.08 eV and no spin–orbit coupling. Our own script unfolds its orbitals by projecting them on the host's Bloch states. A doped cell's band edge is where most of the weight of the host's edge state has gone, so the dopant's own states may lie in the gap beyond it. Where the dopant splits degenerate states, an edge or valley is the mean of those that fold onto one k-point of the cell. Changes are from the same cell with no dopant, and an edge's own shift is against the mean potential at the cores of the host's atoms beyond the dopant's neighbours. A share on an atom is that of the weight within all the atoms' spheres. Carriers count as free where over half of their orbital (or 35%, if that gives a whole number of them) lies on the host's few states nearest the edge, or nearly all on its nearest dozen, and the edge itself holds some. Two filled orbitals that share one such state evenly count as one. The plane waves reach 430 eV, with the PAW files As_GW, Ga_d_GW and Sc_sv. The array folds host states near the conduction edge onto each other, and the dopant's self-consistent potential mixes them. The scattering potential is the root-mean-square matrix element between those that first become nearly level, about 0.41 eV from the edge and 1.11 Å⁻¹ apart, times the cell's volume. Where a second band is nearly level at the same wavevector, the mean includes the element with it too, which may be zero by symmetry. In the Born approximation the rate of scattering between them goes as its square. It isn't a mobility, and says nothing of scattering between other states. It's left out where the dopant mixes them strongly with further levels. Levels are from the doped cell's valence edge, and their ranges are over the k-points that were run. The dopant's own are the states with over a quarter of their weight on it, within the energies that were looked at.", "known_error": "For 11 isovalent dopants in tetrahedral hosts and In₂O₃, HSE06's change of gap, with the lattice free, always had the measured sign, and a median error of 0.02 eV, or 18% (15 to 34% in the meta-GGAs). It missed our check on the differences between one host's dopants. In our tests on F in ZnO and Al in Si, a cutoff of 620 eV with finer grids moved the meta-GGAs' change of gap, Fermi level and mass by at most 1%. For Al in 54 atoms of Si, a finer k-mesh moved HSE06's by 3%, 1% and under 1%. The array's shape matters. For 147 dopants in two shapes of cell, scaled to one concentration, r²SCAN's change of gap differed by a median of 0.012 eV (28% of it), and for one in ten by over 0.04 eV, or more than its own size. ", "HSE06, a screened hybrid": {"k_mesh": "2×2×2, shifted off Γ", "spin": "It was run without spin.", "outcome": "It gives no free carriers.", "undoped_gap_eV": 1.3, "gap_change_eV": 0.291, "conduction_edge": {"shift_eV": 0.142, "weight_kept_percent": 88, "on_the_dopant_percent": 0.4}, "valence_edge": {"shift_eV": -0.149, "weight_kept_percent": 93, "on_the_dopant_percent": 6.6}, "gap_between_the_cell's_filled_and_empty_bands_at_the_k_points_run_eV": 1.591, "next_valleys": [{"band": "conduction", "at": "L", "from_the_edge_when_undoped_eV": 0.414, "change_eV": -0.09}], "scattering_potential_for_electrons_eV_ang3": 74.0, "dopant's_own_levels": [{"shell": "d", "lies": "in the conduction band", "mean_eV": 2.57, "filled_percent": 0, "on_the_dopant_percent": 50}, {"shell": "d", "lies": "in the conduction band", "mean_eV": 4.18, "filled_percent": 0, "on_the_dopant_percent": 52}], "energies_looked_at_eV": [-1.2, 5.0]}, "r²SCAN, a meta-GGA": {"k_mesh": "6×6×6, shifted off Γ", "spin": "It was run without spin.", "outcome": "It gives no free carriers.", "gap_change_eV": 0.297, "conduction_edge": {"shift_eV": 0.15, "weight_kept_percent": 87, "on_the_dopant_percent": 0.4}, "valence_edge": {"shift_eV": -0.147, "weight_kept_percent": 92, "on_the_dopant_percent": 7.8}, "gap_between_the_cell's_filled_and_empty_bands_at_the_k_points_run_eV": 1.222, "next_valleys": [{"band": "conduction", "at": "L", "from_the_edge_when_undoped_eV": 0.411, "change_eV": -0.09}], "scattering_potential_for_electrons_eV_ang3": 72.0, "dopant's_own_levels": [{"shell": "d", "lies": "in the conduction band", "mean_eV": 2.48, "range_eV": [1.6, 4.24], "filled_percent": 0, "on_the_dopant_percent": 46}], "energies_looked_at_eV": [-1.2, 4.5]}, "TASK, a meta-GGA made for band gaps": {"k_mesh": "6×6×6, shifted off Γ", "spin": "It was run without spin.", "outcome": "It gives no free carriers.", "gap_change_eV": 0.298, "conduction_edge": {"shift_eV": 0.157, "weight_kept_percent": 86, "on_the_dopant_percent": 0.2}, "valence_edge": {"shift_eV": -0.141, "weight_kept_percent": 93, "on_the_dopant_percent": 6.8}, "gap_between_the_cell's_filled_and_empty_bands_at_the_k_points_run_eV": 1.835, "next_valleys": [{"band": "conduction", "at": "L", "from_the_edge_when_undoped_eV": 0.34, "change_eV": -0.095}], "scattering_potential_for_electrons_eV_ang3": 72.0, "dopant's_own_levels": [{"shell": "d", "lies": "in the conduction band", "mean_eV": 3.02, "range_eV": [2.07, 4.6], "filled_percent": 0, "on_the_dopant_percent": 48}], "energies_looked_at_eV": [-1.1, 5.1]}, "LAK, a meta-GGA made for gaps and bonding": {"k_mesh": "6×6×6, shifted off Γ", "spin": "It was run without spin.", "outcome": "It gives no free carriers.", "gap_change_eV": 0.269, "conduction_edge": {"shift_eV": 0.127, "weight_kept_percent": 87, "on_the_dopant_percent": 0.3}, "valence_edge": {"shift_eV": -0.142, "weight_kept_percent": 93, "on_the_dopant_percent": 7.5}, "gap_between_the_cell's_filled_and_empty_bands_at_the_k_points_run_eV": 1.673, "next_valleys": [{"band": "conduction", "at": "L", "from_the_edge_when_undoped_eV": 0.276, "change_eV": -0.089}], "scattering_potential_for_electrons_eV_ang3": 70.0, "dopant's_own_levels": [{"shell": "d", "lies": "in the conduction band", "mean_eV": 2.66, "range_eV": [1.8, 4.33], "filled_percent": 0, "on_the_dopant_percent": 49}], "energies_looked_at_eV": [-1.2, 4.7]}}, "run_times": ["PBEsol relaxation of a doped cell in VASP, 6 runs (64 atoms): 136 to 485 s each on 8 vCPUs (AMD EPYC, Intel Xeon).", "r²SCAN relaxation of a doped cell in VASP, 2 runs (64 atoms): 849 to 6,433 s each on 32 vCPUs (AMD EPYC, Intel Xeon).", "r²SCAN relaxation of a doped cell in VASP (32 atoms): 663 s on 8 vCPUs (Intel Xeon).", "r²SCAN stress of the doped cell in VASP (32 atoms): 619 s on 16 vCPUs (Intel Xeon).", "r²SCAN stress of the undoped cell in VASP (32 atoms): 564 s on 16 vCPUs (Intel Xeon).", "r²SCAN bands of the doped cell in VASP (32 atoms): 558 s on 16 vCPUs (Intel Xeon).", "r²SCAN bands of the undoped cell in VASP (32 atoms): 612 s on 16 vCPUs (AMD EPYC).", "TASK bands of the doped cell in VASP (32 atoms): 749 s on 16 vCPUs (AMD EPYC).", "TASK bands of the undoped cell in VASP (32 atoms): 593 s on 16 vCPUs (AMD EPYC).", "LAK bands of the doped cell in VASP (32 atoms): 562 s on 16 vCPUs (AMD EPYC).", "LAK bands of the undoped cell in VASP (32 atoms): 510 s on 16 vCPUs (Intel Xeon).", "HSE06 bands of the doped cell in VASP (32 atoms): 1,140 s on 32 vCPUs (AMD EPYC).", "HSE06 bands of the undoped cell in VASP (32 atoms): 886 s on 32 vCPUs (AMD EPYC)."]}